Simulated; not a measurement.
{"formula": "C15H16ClCuN3O2", "space_group": "P-1", "property": "refractive index and optical absorption", "method": {"name": "r²SCAN+rVV10 by independent particles, moved to HSE06's gap, without excitons, local fields, phonons or spin–orbit coupling", "program": "dft", "known_error": "We have no test on magnets, and in our tests on 54 other crystals with direct gaps over 1.2 eV, it missed the refractive index measured below the gap by 3% on average."}, "notes": ["In a magnet one shift for all transitions is crude, and those within an ion's own shell, which colour many such crystals, are missing. Local fields, which are strong in a molecule or a molecular ion, would lower the index most along its bonds, and can halve the birefringence, though they hardly changed a carbonate's.", "The onsets share the error of HSE06's gap. In our tests on nine magnetic oxides of copper, HSE06's gap was always wider than the measured one, by 1.4 eV on average.", "Coordinates of k are in the reciprocal axes of the conventional cell.", "The remaining notes are on the crystal's structure and ground state.", "r²SCAN binds monovalent Cu in oxides too weakly against divalent Cu and the metal, by about 0.1 eV for each Cu atom in our test against measurement. So it makes Cu₂O unstable against CuO and Cu, though the real one is stable. r²SCAN binds monovalent Cu in halides too weakly against divalent Cu and the metal, by 0.3 to 0.5 eV for each Cu atom in our tests against measurement. So it makes the real CuCl, CuBr and CuI unstable, and halides with less Cu too stable.", "Without a U, the gap in r²SCAN+rVV10 of a compound with moments on an open d shell can be several times too narrow.", "r²SCAN+rVV10 can choose the wrong magnetic order, or give one to a crystal that really has none."], "caution": "The crystal's structure or ground state is in some doubt; see the notes after the results.", "values": {"refractive_index_at_long_wavelengths": 1.86, "electronic_permittivity": 3.47, "refractive_index_at_589_nm": 1.96, "refractive_index_at_589_nm_by_polarisation": {"nearly perpendicular to the bc plane": 1.58, "at 37° from c": 1.95, "at 43° from b": 2.28}, "birefringence_at_long_wavelengths": 0.549, "birefringence_at_589_nm": 0.702, "abbe_number": 10, "onset_of_direct_absorption_at_1_per_μm_eV": 3.06, "onset_above_band_gap_eV": 0.1, "onset_of_direct_absorption_at_10_per_μm_eV": 3.33, "direct_absorption_at_589_nm_per_μm": 0, "efficiency_of_an_ideal_solar_cell_0.5_μm_thick_by_direct_absorption_percent": 4.0}, "structure": {"cell": {"a": 7.043, "b": 9.269, "c": 11.142, "alpha": 85, "beta": 86.08, "gamma": 81.57}, "sites": [["N", "2i", 0.1696, 0.1282, 0.2366], ["N", "2i", 0.2211, 0.0446, 0.4572], ["N", "2i", 0.2574, 0.9719, 0.5658], ["H", "2i", 0.1333, 0.3962, 0.508], ["H", "2i", 0.1275, 0.3251, 0.9714], ["H", "2i", 0.1366, 0.5282, 0.1071], ["H", "2i", 0.1476, 0.0689, 0.066], ["H", "2i", 0.131, 0.2462, 0.6179], ["H", "2i", 0.163, 0.4683, 0.3242], ["H", "2i", 0.242, 0.8825, 0.792], ["H", "2i", 0.2455, 0.1248, 0.8542], ["H", "2i", 0.3517, 0.2921, 0.5536], ["H", "2i", 0.3201, 0.704, 0.965], ["H", "2i", 0.3808, 0.5452, 0.5502], ["H", "2i", 0.3893, 0.0475, 0.6774], ["H", "2i", 0.4407, -0.012, 0.8971], ["H", "2i", 0.4345, 0.4431, 0.93], ["H", "2i", 0.469, 0.1754, 0.8899], ["H", "2i", 0.4661, 0.3627, 0.7229], ["Cu", "2i", 0.2112, 0.9293, 0.322], ["C", "2i", 0.1408, 0.3037, 0.0677], ["C", "2i", 0.1439, 0.4151, 0.1426], ["C", "2i", 0.1532, 0.1609, 0.119], ["C", "2i", 0.1588, 0.3816, 0.2658], ["C", "2i", 0.1734, 0.236, 0.3113], ["C", "2i", 0.2028, 0.2864, 0.5344], ["C", "2i", 0.1982, 0.186, 0.4385], ["C", "2i", 0.2683, 0.8278, 0.5537], ["C", "2i", 0.2961, 0.7698, 0.777], ["C", "2i", 0.3135, 0.7251, 0.6598], ["C", "2i", 0.3387, 0.6685, 0.874], ["C", "2i", 0.372, 0.5777, 0.6415], ["C", "2i", 0.4017, 0.095, 0.8481], ["C", "2i", 0.4, 0.5222, 0.8544], ["C", "2i", 0.4166, 0.4764, 0.738], ["O", "2i", 0.2442, 0.7742, 0.455], ["O", "2i", 0.4716, 0.0953, 0.7254], ["Cl", "2i", 0.1313, 0.7975, 0.18]], "relaxed_in": "r²SCAN+rVV10", "starting_structure": "a measured one from the Crystallography Open Database"}, "ground_state": {"method": "r²SCAN+rVV10", "program": "dft", "energy_above_hull_meV_per_atom": 223, "magnetic_order": "ferromagnetic", "kind_of_order_is_decided_in_this_method": false}, "notes_on_the_results": {"notes": ["Every transition is moved up by 1.07 eV, which makes the least direct gap 2.99 eV, as in HSE06. The band gap in HSE06 is 2.96 eV, and without a phonon or the flip of a spin nothing is absorbed between the two.", "The transition across r²SCAN+rVV10's least direct gap, at a point near k = (0.27, −0.17, 0.17), is forbidden or nearly so: its Kane energy 2|p|²/m is under 0.01 eV. The first transition at that point whose mean Kane energy is 1 eV or more lies 0.65 eV higher.", "Some polarisation reaches 1 per μm at 2.99 eV, and each has done so by 3.46 eV. But they don't all reach it at once until 3.97 eV.", "Up to 10 eV, the mean ε₂, smoothed by 0.1 eV, has 6 peaks, of which the lowest in energy and the most prominent are 4.6 at 3.6 eV, 2.9 at 4.5 eV, 2.5 at 5.7 eV and 3.7 at 6.5 eV.", "Sunlight (AM1.5G) offers 2.1 mA/cm² above the band gap of 2.96 eV, of which a film 500 nm thick on a mirror, with no reflection at its front, absorbs 1.6. With only the radiative loss of a perfect absorber with that gap, a film's efficiency would be 4.0%.", "The remaining notes are on the crystal's structure and ground state.", "The magnetic order is undecided, since the lowest states are too close to rank with confidence."]}, "run_times": {"this_property": ["HSE06 single point with band energies (76 atoms, 12 k-points, bands at 8 k-points, spin-polarised): 1.8 min on 32 vCPUs (Intel Xeon).", "r²SCAN+rVV10 single point with independent-particle optics (76 atoms, 60 k-points, 30-point k-mesh for the optics, 307 bands, k·p interpolation between the k-points, spin-polarised): 5.6 min on 16 vCPUs (Intel Xeon).", "r²SCAN+rVV10 single point with independent-particle optics (76 atoms, 60 k-points, 1 k-point for the optics, 97 empty bands, spin-polarised): 4.0 min on 16 vCPUs (Intel Xeon).", "Together these used 3.5 vCPU-hours."]}}